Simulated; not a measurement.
{"formula": "Be2Sn2As3P", "space_group": "C2", "property": "quasiparticle band gap", "method": {"name": "G₀W₀ from r²SCAN, without phonons or spin–orbit coupling, but for the values that name the coupling", "program": "dft", "known_error": "In our tests on 16 semiconductors with heavy atoms, none an oxide, G₀W₀ from r²SCAN missed the measured band gap by 0.2 eV on average without spin–orbit coupling, and by 0.13 with it."}, "notes": ["For the gap with spin–orbit coupling, each band edge is moved as the coupling moves it in r²SCAN.", "The DFT code gives the quasiparticle levels, and our own scripts extrapolate them in plane waves and k-points and interpolate them onto a denser mesh of k-points.", "Coordinates of k are in the reciprocal axes of the conventional cell."], "structure": {"cell": {"a": 12.473, "b": 5.562, "c": 5.561, "beta": 116.28}, "sites": [["Be", "4c", 0.1214, 0, 0.3804], ["Sn", "4c", 0.1241, 0.4876, 0.87], ["As", "2a", 0, 0.7955, 0], ["As", "4c", 0.2499, 0.7439, 0.6952], ["P", "2b", 0, 0.1954, 0.5]], "relaxed_in": "r²SCAN", "starting_structure": "a calculated one from the Open Quantum Materials Database"}, "values": {"band_gap_eV": 1.54, "gap_type": "indirect", "valence_top_at": "Γ", "conduction_bottom_at": "near k = (0.75, 0, 0)", "least_direct_gap_eV": 1.74, "least_direct_gap_at": "Γ", "numerical_error_eV": 0.06, "quasiparticle_weight_at_valence_top": 0.78, "quasiparticle_weight_at_conduction_bottom": 0.79, "gap_between_the_same_states_in_r²SCAN_eV": 0.99, "gap_between_the_same_states_with_bare_exchange_eV": 5.9, "band_gap_with_spin_orbit_eV": 1.45, "least_direct_gap_with_spin_orbit_eV": 1.65}, "ground_state": {"method": "r²SCAN", "program": "dft", "energy_above_hull_meV_per_atom": 3, "band_gap_eV": 0.99, "band_gap_with_spin_orbit_eV": 0.9, "magnetic_order": "none"}, "notes_on_the_results": {"notes": ["On 72 k-points, with the screening and the empty bands cut off at 100 eV, G₀W₀'s gap is an unconverged 1.39 eV. Extrapolating the mesh, from 32 and 72 points, changes that by +0.02 eV. Extrapolating the basis, by runs with harder PAW files and cutoffs of up to 260 eV on a coarser mesh, and by a remainder that is fitted to higher cutoffs in small cells, changes it by +0.12 eV. An edge lies between the mesh's points, where the correction is interpolated. The numerical error is about ±0.06 eV, mostly from the basis."]}, "run_times": {"this_property": ["G₀W₀@r²SCAN quasiparticle energies with their ground state, 4 runs (8 atoms): from 9 s (4 k-points, 434 bands, 100 eV screening cutoff) to 38 s (32 k-points, 434 bands, 100 eV screening cutoff) on 4 vCPUs (Intel Xeon), summing to 87 s.", "G₀W₀@r²SCAN quasiparticle energies with their ground state, 2 runs (8 atoms): 14 s (4 k-points, 1,698 bands, 260 eV screening cutoff) and 43 s (72 k-points, 434 bands, 100 eV screening cutoff) on 16 vCPUs (AMD EPYC).", "r²SCAN single point with band energies (8 atoms, 128 k-points, bands at 29 k-points): 6 s on 16 vCPUs (AMD EPYC).", "r²SCAN single point with band energies (8 atoms, 128 k-points, bands at 2 k-points): 8 s on 4 vCPUs (AMD EPYC 9R45).", "r²SCAN+SOC single point with band energies (8 atoms, 96 k-points, with a search for the band edges over many further k-points): 29 s on 4 vCPUs (AMD EPYC 9R45).", "Together these used 25 vCPU-minutes."]}}